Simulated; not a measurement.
{"formula": "AgIrF5", "space_group": "C2/c", "property": "a calculation that gave no result", "of": {"calculation": "magnetocrystalline anisotropy", "settings": {"functional": "r2SCAN", "self-consistent": false}}, "method": {"name": "magnetocrystalline anisotropy, for the crystal as relaxed in r²SCAN", "program": "dft"}, "notes": ["The remaining notes are on the crystal's structure and ground state.", "With spin–orbit coupling a gap in r²SCAN is usually too narrow, so it needn't be nearer the real one than the gap without.", "The magnetic orders were compared without spin–orbit coupling, which is strong on Ir, and can change which is lowest.", "r²SCAN can choose the wrong magnetic order, or give one to a crystal that really has none."], "caution": "The crystal's structure or ground state is in some doubt; see the notes after the results.", "structure": {"cell": {"a": 8.687, "b": 6.869, "c": 7.46, "beta": 109.7}, "sites": [["Ag", "4e", 0, 0.478, 0.25], ["Ir", "4a", 0, 0, 0], ["F", "4e", 0, 0.1065, 0.25], ["F", "8f", 0.0686, 0.2631, 0.9772], ["F", "8f", 0.2217, 0.0839, 0.6223]], "relaxed_in": "r²SCAN", "starting_structure": "a calculated one from the Alexandria database"}, "ground_state": {"method": "r²SCAN", "program": "dft", "energy_above_hull_meV_per_atom": 22, "magnetic_order": "antiferromagnetic"}, "notes_on_the_results": {"notes": ["The anisotropy is not settled, since second variation couldn't be solved, and self-consistent runs alone aren't made for an order of so low a symmetry. The finest k-mesh has 75 points, with a smearing of 0.05 eV.", "The remaining notes are on the crystal's structure and ground state.", "The crystal lies 22 meV per atom above another structure of this formula, one built by analogy with a form of AgGeF₅, in space group C2/c too but with its atoms arranged differently.", "Without a U, the gap in r²SCAN of a compound with moments on an open d shell can be several times too narrow."]}, "run_times": {"this_calculation": ["r²SCAN single point with force-theorem magnetic anisotropy, stopped by an error (14 atoms, 75 k-points, spin-polarised): 78 s on 16 vCPUs (Intel Xeon).", "r²SCAN single point (14 atoms, 75 k-points, spin-polarised): 41 s on 16 vCPUs (Intel Xeon).", "pymatgen, Ewald sums of magnetic dipoles: 1 s on 4 vCPUs (Intel Xeon).", "Together these used 32 vCPU-minutes."]}}